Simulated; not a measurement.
{"formula": "Rb2BiPuSe4", "space_group": "P2/m", "property": "magnetic ground state among collinear orders", "method": {"name": "r²SCAN+rVV10", "program": "dft", "known_error": "On compounds of Ce, Yb and the actinides in our tests, it told rightly whether a magnet has a net moment or is an antiferromagnet in 29 of 41, and gave moments to 30 of 43 that have no magnetic order."}, "notes": ["The moments are spins alone, and a site's is that within a sphere whose radius is about 0.4 of its atom's shortest bond.", "A label such as Se2 counts that element's sites, in the structure's order.", "The values with spin–orbit coupling rest on a further run, with no atom moved and the spins started along c. All the others leave it out. A small change in an actinide's spin doesn't show that the coupling matters little.", "A partly filled 5f shell has several states in r²SCAN, and a calculation can end in one that is up to 0.1 eV per atom above the lowest, with another gap and another ranking of the magnetic orders.", "The moments on plutonium are the spins alone, without the orbital moment, which opposes the spin and is usually as large or larger. The real moments on plutonium, and their order, may be quite different, or they may vanish. With five 5f electrons plutonium's real moment is about 1 μB at most, and with six it is zero, so a larger spin here doesn't mean a larger real moment.", "r²SCAN puts the filled 5f levels of plutonium too high and the empty ones too low, so the real gap may be much wider than r²SCAN's.", "The ground state's two gaps alone don't show whether spin–orbit coupling has inverted the bands.", "With spin–orbit coupling a gap in r²SCAN+rVV10 is usually too narrow, unless the bands are inverted, so it needn't be nearer the real one than the gap without."], "caution": "Some of these results are doubtful; see the notes after them.", "values": {"magnetic_order": "antiferromagnetic", "kind_of_order_is_decided_in_this_method": false, "net_moment_μB_per_formula_unit": 0.0, "site_moments_μB": {"Pu": [4.83, -4.83], "Se2": [0.04, -0.04]}, "with_spin_orbit": {"sizes_of_spin_moments_μB": {"Pu": 4.65}}, "without_it_on_the_same_k_points": {"sizes_of_spin_moments_μB": {"Pu": 4.83}}}, "structure": {"cell": {"a": 7.458, "b": 4.326, "c": 8.253, "beta": 107.56}, "sites": [["Rb", "1a", 0, 0, 0], ["Rb", "1e", 0.5, 0.5, 0], ["Bi", "1f", 0, 0.5, 0.5], ["Pu", "1g", 0.5, 0, 0.5], ["Se", "2m", 0.2367, 0, 0.7031], ["Se", "2n", 0.269, 0.5, 0.2987]], "relaxed_in": "r²SCAN+rVV10", "starting_structure": "a calculated one from the Alexandria database"}, "ground_state": {"method": "r²SCAN+rVV10", "program": "dft", "energy_above_hull_meV_per_atom": 0}, "notes_on_the_results": {"notes": ["By their coarse meshes of k-points, the list's energies can be several meV off.", "The magnetic order is undecided, since the lowest states are too close to rank with confidence. One of them has a net moment of 5.0 μB per formula unit, and the values are for another. Spins are parallel out to 4.33 Å, and opposed in all of the Pu–Pu pairs at 7.46 Å and in none at 8.25 Å. The spins form alternating (100) layers, 7.1 Å apart.", "This is the lowest state found from 12 collinear starts. The list's distances and energies, per Pu, are from rougher runs with fewer k-points, on the structure relaxed from parallel spins. With the full k-points, and relaxed only where that promised a gain, this state lies 0.9 meV per Pu below parallel spins. Relaxing this order promised next to no gain, so its structure is the one to which the parallel start relaxed. The gap depends on the order: in r²SCAN+rVV10 and on the same k-points, another state, with a net moment of 5.0 μB per formula unit, has a gap that is 0.07 eV narrower. The list leaves out further states, from −0.5 up."]}}